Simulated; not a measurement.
{"formula": "Ba8Au5F", "space_group": "I-4", "property": "Mössbauer parameters", "of": {"nucleus": "197Au"}, "method": {"name": "r²SCAN", "program": "dft", "known_error": "Those of linear gold(I) were 11 to 38% too small, and those of square-planar gold(III) up to 1.9 mm/s off, most of all where the measured one is near zero."}, "notes": ["Spin–orbit coupling is left out, which can move the gradients at and beside Au. In our tests it moved some heavy elements' by next to nothing, and Bi's in Bi₂Se₃ by over half.", "Where the asymmetry is near 1, the signs and Vzz's axis say little.", "The line was fitted to shifts from −1.47 to +2.45 mm/s, so one outside that range may be further off."], "caution": "Some of these results are doubtful; see the notes after them.", "values": {"sites": {"Au1": {"isomer_shift_mm_per_s": null, "quadrupole_splitting_mm_per_s": -1.12, "Vzz_1e21_V_per_m2": -10.5, "asymmetry": 0, "Vzz_axis": "along c"}, "Au2": {"isomer_shift_mm_per_s": null, "quadrupole_splitting_mm_per_s": 1.01, "Vzz_1e21_V_per_m2": 8.57, "asymmetry": 0.85, "Vzz_axis": "at 15° to its shortest bond (to Ba)"}}}, "structure": {"cell": {"a": 11.05, "c": 9.647}, "sites": [["Ba", "8g", 0.0412, 0.2676, 0.3512], ["Ba", "8g", 0.0528, 0.2534, 0.8642], ["Au", "2a", 0, 0, 0], ["Au", "8g", 0.2424, 0.2529, 0.6072], ["F", "2c", 0, 0.5, 0.25]], "relaxed_in": "r²SCAN", "starting_structure": "a calculated one from the Alexandria database"}, "ground_state": {"method": "r²SCAN", "program": "dft", "energy_above_hull_meV_per_atom": 95, "magnetic_order": "none"}, "notes_on_the_results": {"notes": ["The parameters are for atoms at rest. Velocities are for the γ ray of 77.3 keV. The splitting has the sign of eQVzz, for the ground level's tabulated quadrupole moment Q of +547 mb (Stone, IAEA, INDC(NDS)-0833, 2021). A site's number counts its element's sites in the structure's order.", "At Au1 the isomer shift comes out as +8.51 mm/s.", "At Au2 the isomer shift comes out as +8.47 mm/s.", "At Au2, a coarser mesh of k-points changes the quadrupole splitting by 0.07 mm/s.", "By Löwdin's projections in the DFT code, Au1's d orbitals hold 9.72 electrons, and dxy + dx²−y² − (dxz + dyz)/2 − dz² is −0.02, with z along the axis of Vzz; Au2's d orbitals hold 9.70 electrons, and dxy + dx²−y² − (dxz + dyz)/2 − dz² is +0.01, with z along the axis of Vzz. These counts move charge from anions to cations, so they compare only between sites with like neighbours, and to about 0.03 electron. A positive imbalance makes Vzz more positive, but uneven p orbitals, which aren't counted, often outweigh it.", "The isomer shift is against a source in Pt, from the density at the nucleus by a straight line that is fitted to the measured shifts of 12 sites. It misses those by nearly a fifth of their range, so the shift isn't given as a value."]}, "run_times": {"this_property": ["r²SCAN single point with electric field gradients (14 atoms, 7×7×7 k-mesh): 1.9 min on 4 vCPUs (Intel Xeon).", "r²SCAN single point with electric field gradients on a coarser k-mesh as a check (14 atoms, 192 k-points): 2.2 min on 4 vCPUs (Intel Xeon).", "r²SCAN single point (14 atoms, 192 k-points): 45 s on 16 vCPUs (Intel Xeon).", "Together these used 28 vCPU-minutes."]}}